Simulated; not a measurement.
{"formula": "Lu4Hf3O12", "space_group": "P-1", "property": "point defect", "of": {"defect": "Cl on O's site", "site": ["O", "2i", 0.4142, 0.5812, 0.1787]}, "method": {"name": "HSE06 supercell at one k-point, with the atoms held where r²SCAN left them after a search in PBEsol, and corrected for its size", "program": "VASP 6.6.1, with our DFT code for the band gap and the permittivities, and pydefect 0.10.1 for the correction"}, "notes": ["Only the nearest neighbours are listed, so longer bonds may be left out.", "The remaining notes are on the crystal's structure and ground state.", "The gap in r²SCAN is typically 20 to 30% too narrow, by our tests.", "With spin–orbit coupling a gap in r²SCAN is usually too narrow, so it needn't be nearer the real one than the gap without."], "caution": "Some of these results are doubtful; see the notes after them.", "structure": {"cell": {"a": 6.237, "b": 6.259, "c": 6.438, "alpha": 99.86, "beta": 98.75, "gamma": 99.48}, "sites": [["Lu", "2i", 0.3063, 0.1349, 0.6112], ["Lu", "2i", 0.3882, 0.6986, 0.8662], ["Hf", "1a", 0, 0, 0], ["Hf", "2i", 0.1509, 0.6039, 0.3291], ["O", "2i", 0.0284, 0.6771, 0.8864], ["O", "2i", 0.0822, 0.9185, 0.3075], ["O", "2i", 0.1721, 0.4267, 0.5736], ["O", "2i", 0.3157, 0.0699, 0.941], ["O", "2i", 0.4142, 0.5812, 0.1787], ["O", "2i", 0.4149, 0.8116, 0.5681]], "relaxed_in": "r²SCAN", "starting_structure": "a guess, made by putting other elements into another crystal's structure, and relaxing or resizing it with learned potentials"}, "values": {"host_band_gap_eV": 6.2, "stable_charges": null, "transition_levels": null}, "ground_state": {"method": "r²SCAN", "program": "our DFT code", "energy_above_hull_meV_per_atom": 0, "magnetic_order": "none"}, "notes_on_the_results": {"notes": ["Charges from +1 to −3 were calculated, in a supercell of 76 atoms whose images lie 9.5 Å apart. There, at one mean-value k-point, away from Γ, VASP relaxed 23 defect structures with PBEsol, and then, with r²SCAN, the best at each charge that the defect held. A relaxation stops, often at its first step in the second functional, once it is predicted to gain under 4 meV more in the first or 8 meV in the second, and that gain is counted. One that runs out of steps may have up to 50 meV left. The size correction (after Kumagai and Oba) uses a static permittivity of 16.2 to 19.9 by axis. Of three sites it is on the one that is lowest at a charge of +1, by 0.15 and 0.21 eV in PBEsol. Its other charges were started only there, and on another site its levels may differ. Of the six sites that O has, only three were calculated.", "VASP then ran HSE06 on six of the defect's structures and on the perfect cell, with the atoms held. Those are the states that were stable in r²SCAN or might become so, and the hybrid hasn't tested any other charge. The valence-band top is the perfect cell's highest level, moved by r²SCAN's step from its k-point to the true top, and the gap of 6.2 eV is HSE06's by our DFT code. These values leave out spin–orbit coupling, which narrows the ground state's gap by 0.15 eV.", "The study in r²SCAN has these doubts. A charge more negative than −1 would be unusual for this defect, and isn't counted. Its last electrons may be trapped on the host's atoms beside it. By this method an electron also traps itself in the perfect crystal, by 0.60 eV, so no more than the rest of its depth binds it to the defect. Whether a charge more negative than 0 is stable isn't known, since that turns on an energy that this method can't give. The hybrid ran only on its structures, so a level beside a charge of −3 isn't settled here either.", "As the Fermi level rises through the gap, the defect's charge seems to go from +1 to −2, then −3. (+1/−2) isn't settled, and came out 5.32 eV above the valence-band top and 0.88 eV below the conduction-band bottom. It takes more than one electron at once, but there the charge 0 lies 0.10 eV higher and −1 lies 0.08 eV higher, so near that a negative U isn't shown. (−2/−3) isn't settled, and came out 5.35 eV above the valence-band top and 0.84 eV below the conduction-band bottom.", "Counting from the valence-band top, the study from r²SCAN's energies, in the same gap, has (+1/0) at 5.08 eV; (0/−3) at 5.29 eV. That study's energy at a charge of 0 isn't plain r²SCAN's, whose self-interaction tends to spread a carrier. The trapped electron's energy is taken from its orbital, as calculated in the same structure without that carrier. Not all of that study's levels are settled.", "At a charge of +1, it has 1 Hf at 2.40 Å, 3 Lu at 2.53 to 2.69 Å and 4 O at 2.72 to 2.87 Å, where O had 1 Hf at 2.04 Å, 3 Lu at 2.25 to 2.34 Å and 4 O at 2.67 to 2.89 Å. At a charge of −2, with one unpaired electron and 55% of the atoms' spin on two Hf, it has 1 Hf at 2.39 Å, 3 Lu at 2.58 to 2.72 Å and 4 O at 2.67 to 2.82 Å, where O had 1 Hf at 2.04 Å, 3 Lu at 2.25 to 2.34 Å and 4 O at 2.67 to 2.89 Å. At a charge of −3, it has 1 Hf at 2.42 Å, 3 Lu at 2.58 to 2.73 Å and 4 O at 2.69 to 2.83 Å, where O had 1 Hf at 2.04 Å, 3 Lu at 2.25 to 2.34 Å and 4 O at 2.67 to 2.89 Å.", "With self-interaction taken out, the study in r²SCAN traps an electron 1.12 eV from the conduction-band bottom, at a charge of 0. Methods can differ by half an eV or more on such a carrier, even on one structure.", "HSE06 often makes so wide a gap too narrow, by a few tenths of an eV or, in the widest, by over 2 eV, so levels may lie further from one edge or both than is given, and one just inside the true gap may be missed."], "on_the_method": {"known_error": "Twenty donors' levels were 0.13 eV from measured ones on average, but the eight deeper than 0.1 eV were 0.3 off and the worst 1.2."}}, "run_times": {"this_property": ["Our DFT code, r²SCAN single point (19 atoms, 48 k-points): 23 s on 4 vCPUs (AMD EPYC).", "Our DFT code, HSE06 single point with band energies (19 atoms, 3×3×3 k-mesh, bands at 6 k-points): 2.7 min on 16 vCPUs (AMD EPYC).", "Our DFT code, r²SCAN single point with band energies (19 atoms, 100 k-points, bands at 4 k-points): 15 s on 16 vCPUs (AMD EPYC).", "Our DFT code, r²SCAN DFPT Γ-point phonons, permittivity and Born charges with their ground state (19 atoms, 48 k-points, further k-points of its own for the field's response): 81 s on 16 vCPUs (AMD EPYC).", "pydefect, finite-size charge corrections, 33 runs: 2 to 4 s each on 4 vCPUs, summing to 79 s.", "Its runs, timed or not, include those on the perfect crystal, and the semilocal search for the defect's structures."]}}